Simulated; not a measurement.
{"formula": "Hf2NiPtCu2Al2", "space_group": "P-4m2", "property": "optical response and colour of a metal", "method": {"name": "r²SCAN", "program": "dft", "known_error": "In our tests on 21 metals, its reflectance near 633 nm missed the measured one by 4 percentage points in the median, but by 19 to 28 in copper, TiN and AuAl₂, and in an earlier test by 38 in VN."}, "notes": ["The spectrum is that of independent particles, without local fields or spin–orbit coupling. The free electrons' damping isn't calculated, but taken as 0.1 eV. The transitions between bands are smeared by 0.1 eV, and their lifetimes, which would smooth peaks and dips, are left out.", "A reflectance is a flat surface's at normal incidence, and the colour is that of its mirror reflection in daylight. They and ε are means over polarisations. The film is free-standing and has that mean ε, and the sunlight is AM1.5G. The sphere is far smaller than the wavelength, and a value for a range is a mean over photon energy. The dip is the lowest clear local minimum from 390 to 750 nm, and its place is only rough.", "r²SCAN puts the filled d bands of Cu too high, so any transitions from them begin too low, in a true metal by some tenths of an eV.", "The lowest plasmon is taken as the first energy at which ε₁ rises through zero with an ε₂ under 2, or under 5 if that zero is sharp. The strongest peak of energy loss can lie far higher. Over 8 eV ε₁ often grazes zero, so the plasmon can be many eV wide, and another zero could have counted. Its energy hasn't been tested against measurement."], "values": {"unscreened_plasma_energy_of_free_electrons_eV": 3.49, "polarisation_of_plasmon_and_onset": "none, as they are those of the mean ε", "lowest_plasmon_eV": 16.2, "interband_onset_eV": null, "reflectance_percent": {"450 nm": 40, "550 nm": 40, "633 nm": 49, "650 nm": 52}, "permittivity_at_633_nm": {"ε1": -1.0, "ε2": 14}, "dip_in_reflectance": {"wavelength_nm": 520, "reflectance_percent": 39}, "interband_ε2": {"0.5 eV": 8.5, "0.75 eV": 18, "1 eV": 45, "1.25 eV": 37, "1.5 eV": 27, "2 eV": 13, "3 eV": 14, "5 eV": 12}, "plasmonic_quality_−ε1/ε2_at_633_nm": 0.07, "colour_CIELAB": {"L*": 71, "a*": 6, "b*": 2, "C*": 6}, "sunlight_absorbed_by_an_opaque_piece_percent": 48, "daylight_through_a_10_nm_film_percent": 35, "width_of_hyperbolic_range_eV": 0.0, "absorption_of_a_small_sphere_in_water_um2_per_um3": {"400 to 700 nm": 15, "700 to 1350 nm": 4.7}, "mean_interband_ε2_from_800_to_2500_nm": 29}, "structure": {"cell": {"a": 4.368, "c": 6.247}, "sites": [["Hf", "2g", 0, 0.5, 0.238], ["Ni", "1a", 0, 0, 0], ["Pt", "1c", 0.5, 0.5, 0.5], ["Cu", "1b", 0.5, 0.5, 0], ["Cu", "1d", 0, 0, 0.5], ["Al", "2g", 0, 0.5, 0.7564]], "relaxed_in": "r²SCAN", "starting_structure": "a calculated one from the Open Quantum Materials Database"}, "ground_state": {"method": "r²SCAN", "program": "dft", "energy_above_hull_meV_per_atom": 38, "magnetic_order": "none"}, "notes_on_the_results": {"notes": ["The mean ε₁ first rises through zero at 0.56 eV, but with an ε₂ of 15 that is too damped to count as a plasmon. The lowest zero that is sharp, or has little loss, is the plasmon at 16.20 eV.", "Up to 8 eV, the mean ε₂ of the transitions between bands has local peaks of 45 at 1.0 eV and 15 at 4.0 eV. It is already over 1 at 0.3 eV, the lowest energy that is looked at, so no onset is given. A clear window, in which it stays under 1 just above the plasmon, is looked for only where the plasmon lies under 5 eV.", "At 633 nm, depending on the polarisation, it reflects 48% across c and 51% along c, a contrast of 3 points.", "The absorption of a small sphere of it in water has no strong, clear peak between 0.5 and 5 eV, but rises to 41 μm² per μm³ by 5 eV. The sphere's plasmon needs ε₁ near −3.5 and a small ε₂.", "From 4.85 eV to 5.01 eV, ε₁ is negative for one polarisation and positive for another, and that is the widest of several such stretches. But to count as hyperbolic it has to be larger in size than ε₂ in both, and no such range is 0.05 eV wide. Within that stretch it comes nearest at 4.92 eV, where ε is 0.32 + 12i across c and −0.22 + 12i along c."]}, "run_times": {"this_property": ["r²SCAN single point with independent-particle optics (8 atoms, 490 k-points, 245-point k-mesh for the optics, 125 bands, k·p interpolation between the k-points): 73 s on 4 vCPUs (AMD EPYC)."]}}